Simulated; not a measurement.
{"formula": "ZnIn4P4S", "space_group": "R3m", "property": "Seebeck coefficient against doping and temperature", "of": {"carriers": "electrons"}, "method": {"name": "Boltzmann equation at a constant relaxation time, on HSE06's bands with spin–orbit coupling, as our own script fitted them to its levels and r²SCAN's", "program": "The DFT code and BoltzTraP2 26.3.1", "known_error": "In our tests on 16 doped crystals with gaps under 1 eV in r²SCAN, it missed 66 measured coefficients by 20 μV/K in the median, and nine in ten by under 70. Our checks add no k-points between the lines that a note describes, so a value can occasionally be off by several times what they show, above all where many bands cross near an edge, as in a supercell."}, "notes": ["Each mass is that of one parabolic band with as many electrons and the same conductivity or Seebeck coefficient.", "The values without an axis are for grains of all orientations side by side.", "While one sign of carrier conducts, the coefficient depends on how the relaxation time changes with energy, and not on its length. The second set of values has scattering in proportion to the density of states, which in doped crystals missed measurements by more, nearly always falling short, and sometimes had the wrong sign.", "The highest power factor is sought among the dopings of 10¹⁷ to 10²¹ per cm³ that give the coefficient the carriers' own sign, and leave the Fermi level within 0.5 eV of the gap.", "Doping only moves the Fermi level in the static crystal's bands, which is crude at 10²¹ per cm³. Phonon drag and polarons are left out, and whether the crystal can be so doped or so heated isn't calculated."], "caution": "Some of these results are doubtful; see the notes after them.", "values": {"net_doping_per_cm3": [1e+18, 1e+19, 1e+20, 1e+21], "seebeck_coefficient_microvolt_per_K": {"300 K": [-222, -76, -22, null], "600 K": [-312, -138, -43, null], "900 K": [-370, -186, -69, null]}, "seebeck_coefficient_with_scattering_by_density_of_states_microvolt_per_K": {"300 K": [-176, -41, -1, null], "600 K": [-256, -86, -3, null], "900 K": [-306, -124, -8, null]}, "seebeck_coefficient_by_axis_microvolt_per_K": {"a": {"300 K": [-222, -76, -22, null], "600 K": [-312, -138, -46, null], "900 K": [-370, -186, -74, null]}, "c": {"300 K": [-223, -77, -20, null], "600 K": [-313, -139, -38, null], "900 K": [-370, -186, -58, null]}}, "conductivity_over_relaxation_time_1e18_per_ohm_m_s": {"300 K": [0.23, 2.0, 13, null], "600 K": [0.21, 1.9, 12, null], "900 K": [0.19, 1.7, 12, null]}, "conductivity_over_relaxation_time_by_axis_1e18_per_ohm_m_s": {"a": {"300 K": [0.22, 2.0, 12, null], "600 K": [0.2, 1.8, 12, null], "900 K": [0.18, 1.7, 12, null]}, "c": {"300 K": [0.23, 2.1, 13, null], "600 K": [0.21, 2.0, 13, null], "900 K": [0.19, 1.8, 12, null]}}, "undoped_seebeck_coefficient_microvolt_per_K": {"900 K": -546}, "undoped_seebeck_coefficient_with_scattering_by_density_of_states_microvolt_per_K": {"900 K": -761}, "undoped_seebeck_coefficient_by_axis_microvolt_per_K": {"a": {"900 K": -428}, "c": {"900 K": -830}}, "undoped_conductivity_over_relaxation_time_1e18_per_ohm_m_s": {"900 K": 0.00089}, "undoped_conductivity_over_relaxation_time_by_axis_1e18_per_ohm_m_s": {"a": {"900 K": 0.00094}, "c": {"900 K": 0.00078}}, "undoped_carriers_of_each_sign_per_cm3": {"900 K": 4000000000000000.0}, "fermi_level_above_the_conduction_band_bottom_eV": {"300 K": [0.01, 0.13, 0.48, null], "600 K": [-0.05, 0.11, 0.47, null], "900 K": [-0.14, 0.07, 0.45, null]}, "conductivity_mass_in_electron_masses": {"300 K": [0.12, 0.14, 0.22, null], "600 K": [0.14, 0.15, 0.23, null], "900 K": [0.15, 0.16, 0.24, null]}, "seebeck_mass_in_electron_masses": {"300 K": [0.12, 0.12, 0.15, null], "600 K": [0.12, 0.13, 0.16, null], "900 K": [0.13, 0.13, 0.17, null]}, "highest_power_factor_over_relaxation_time_1e10_W_per_m_K2_s": {"300 K": 1.3, "600 K": 3.6, "900 K": 6.5}, "doping_at_that_power_factor_per_cm3": {"300 K": 3e+18, "600 K": 1e+19, "900 K": 2e+19}, "seebeck_coefficient_at_that_power_factor_microvolt_per_K": {"300 K": -138, "600 K": -136, "900 K": -134}, "gap_of_these_bands_eV": 1.36}, "structure": {"cell": {"a": 4.113, "c": 50.026}, "sites": [["Zn", "3a", 0, 0, 0], ["In", "3a", 0, 0, 0.2001], ["In", "3a", 0, 0, 0.3966], ["In", "3a", 0, 0, 0.6015], ["In", "3a", 0, 0, 0.7983], ["P", "3a", 0, 0, 0.0461], ["P", "3a", 0, 0, 0.2513], ["P", "3a", 0, 0, 0.4478], ["P", "3a", 0, 0, 0.8495], ["S", "3a", 0, 0, 0.6516]], "relaxed_in": "r²SCAN+rVV10", "starting_structure": "a calculated one, made by putting other elements into a structure from the Materials Project or the Crystallography Open Database and relaxing it with the learned potential PET-OMat"}, "ground_state": {"method": "r²SCAN+rVV10", "program": "dft", "energy_above_hull_meV_per_atom": 38, "magnetic_order": "none"}, "notes_on_the_results": {"notes": ["The bands are r²SCAN's, corrected by a fit to HSE06's own levels at 47 k-points. Near the edges the fit misses a point that is left out of it by about 1 meV, on average.", "The bands have a gap of 1.36 eV, against a gap of 0.98 eV in r²SCAN with spin–orbit coupling.", "The sums count the calculated bands' states within 1.2 eV of the band edges, with BoltzTraP2's limit on the Fermi function's argument (fd._FD_XMAX) set to 60. For the second set, our script finds the mean squared velocity at each energy in bins of 0.005 meV, on up to eight randomly shifted k-meshes.", "BoltzTraP2 interpolated the bands from 543 k-points that symmetry leaves distinct, and misses further points near the edges by about 1 meV. The crystal's lattice planes lie up to 16.7 Å apart, so each k-point near a band edge was put on a line of 16 across the zone, at right angles to those planes. As a check, the sums were repeated with lines of half as many, and with a Fourier series that is smoother from one line to the next, each time with other random shifts. That changes the given tables of Seebeck coefficients and conductivities by 4% or less, with a coefficient's size taken as at least 86 μV/K and at most 500.", "The undoped values hang on the gap, and the coefficient above all on the assumption that electrons and holes have the same relaxation time. At 900 K they hold only for a perfect crystal, since a real one's defects can outnumber so few carriers. At 300 and 600 K so few carriers cross the gap that they aren't given.", "A null Seebeck coefficient at one doping is where the Fermi level would lie over 0.5 eV beyond the gap, which wasn't calculated.", "The remaining notes are on the crystal's structure and ground state.", "At its size, the gap in r²SCAN+rVV10 is typically 20 to 40% too narrow, by our tests, and can be under half the real one."]}, "run_times": {"this_property": ["r²SCAN single point, 2 runs (10 atoms): 6 s (49 k-points) and 13 s (196 k-points) on 4 vCPUs (AMD EPYC).", "r²SCAN single point with band energies, 2 runs (10 atoms, 49 k-points): 6 s (bands at 3 k-points) and 11 s (bands at 28 k-points) on 4 vCPUs (AMD EPYC).", "r²SCAN+SOC single point with band energies, 4 runs (10 atoms, 49 k-points): from 8 s (bands at 12 k-points) to 21 s (bands at 47 k-points) on 16 vCPUs (AMD EPYC), summing to 62 s.", "r²SCAN+SOC single point with band energies (10 atoms, 49 k-points, bands at 4 k-points): 16 s on 4 vCPUs (AMD EPYC).", "Gaussian-process model of a hybrid's correction to the bands, 3 runs: 1 to 2 s each on 4 vCPUs (AMD EPYC), summing to 5 s.", "HSE06+SOC single point with band energies, 2 runs (10 atoms, 16 k-points, light settings): 3.8 min (bands at 19 k-points) and 6.1 min (bands at 24 k-points) on 16 vCPUs (AMD EPYC).", "r²SCAN+SOC single point with band energies, 3 runs (10 atoms, 49 k-points): from 1.8 min (bands at 153 k-points) to 5.7 min (bands at 152 k-points) on 16 vCPUs (Intel Xeon), summing to 12 min.", "BoltzTraP2, band interpolation and Boltzmann transport, 3 runs (10 atoms, 26 bands): from 43 s to 61 s (both of those: 543 irreducible k-points) on 4 vCPUs (AMD EPYC), summing to 2.5 min.", "Together these used 6.3 vCPU-hours."]}}